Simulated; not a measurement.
{"formula": "TaNi2Se6", "space_group": "C2/m", "property": "electric field gradients and quadrupole couplings", "method": {"name": "r²SCAN+rVV10", "program": "our DFT code", "known_error": "In our tests on 74 crystals, none a known magnet or with a U, 83 quadrupole couplings lay typically 10% from the measured ones, but small ones can be far off, and in four salts with nearly degenerate d orbitals Fe's Mössbauer splittings were mostly 1.6 to 3 times too large."}, "notes": ["The gradients are for atoms at rest. Vzz is the tensor's principal value of largest size. A coupling is the size of eQVzz/h, for the isotope's tabulated quadrupole moment Q (Stone, IAEA, INDC(NDS)-0833, 2021). A site's number counts its element's sites in the structure's order.", "Spin–orbit coupling is left out, which can move the gradients at and beside Ta. In our tests it moved some heavy elements' by next to nothing, and Bi's in Bi₂Se₃ by over half.", "The gradient at Ni is less sure than the known error says. In our repeats of gradients over 0.3 × 10²¹ V/m² that passed our other checks, our DFT code's and VASP's sizes differed by over a quarter at 17 of 48 sites of Ni and 12 of 44 of Ir, against 4% of all others.", "The gradients are those of the magnetic state, whose order, uneven filling of the orbitals or slight distortion can give a site a gradient or an asymmetry that the structure's symmetry forbids. Where it makes a site's atoms differ, the largest is given. An NQR line leaves out the hyperfine field of that order, which would split it.", "The remaining notes are on the crystal's structure and ground state.", "Without a U, r²SCAN+rVV10 can turn an insulating sulfide or selenide with moments into a metal, as r²SCAN did GaV₄S₈ in our tests, though most such metals had no gap in HSE06 either.", "r²SCAN+rVV10 can give a metal moments that are too large, or that the real one lacks, and can choose the wrong order."], "caution": "Some of these results are doubtful; see the notes after them.", "values": {"sites": {"Ni": {"Vzz_1e21_V_per_m2": 1.98, "asymmetry": 0.46, "Vzz_axis": "towards a neighbouring Se", "isotope": "61Ni", "quadrupole_coupling_size_MHz": 7.77, "highest_NQR_line_MHz": 4.02}, "Ta": {"Vzz_1e21_V_per_m2": 12.7, "asymmetry": 0.73, "isotope": "181Ta", "quadrupole_coupling_size_MHz": 970, "highest_NQR_line_MHz": 196}, "Se1": {"Vzz_1e21_V_per_m2": -10.9, "asymmetry": 0.38}, "Se2": {"Vzz_1e21_V_per_m2": -21.6, "asymmetry": 0.12}, "Se3": {"Vzz_1e21_V_per_m2": 14.3, "asymmetry": 0.15}}}, "structure": {"cell": {"a": 13.384, "b": 3.522, "c": 8.146, "beta": 106.21}, "sites": [["Ni", "4i", 0.3335, 0, 0.6718], ["Ta", "2a", 0, 0, 0], ["Se", "4i", 0.1563, 0, 0.5199], ["Se", "4i", 0.1967, 0, 0.1396], ["Se", "4i", 0.4766, 0, 0.218]], "relaxed_in": "r²SCAN+rVV10", "starting_structure": "a calculated one from the Alexandria database"}, "ground_state": {"method": "r²SCAN+rVV10", "program": "our DFT code", "energy_above_hull_meV_per_atom": 79, "magnetic_order": "ferromagnetic", "kind_of_order_is_decided_in_this_method": false}, "notes_on_the_results": {"notes": ["By Löwdin's projections, Ni's d orbitals hold 8.66 electrons, and dxy + dx²−y² − (dxz + dyz)/2 − dz² is +0.03, with z along the axis of Vzz. These counts move charge from anions to cations, so they compare only between sites with like neighbours, and to about 0.03 electron. A positive imbalance makes Vzz more positive, but uneven p orbitals, which aren't counted, often outweigh it.", "At Ta, Se1, Se2 and Se3, a coarser mesh of k-points may change the gradient by up to a quarter, or by 0.04 × 10²¹ V/m² where it is small.", "The remaining notes are on the crystal's structure and ground state.", "The magnetic order is undecided, since the lowest states are too close to rank with confidence."]}, "run_times": {"this_property": ["Our DFT code, r²SCAN+rVV10 single point with electric field gradients, 2 runs (9 atoms, spin-polarised): 2.1 min (1,120 k-points) and 3.9 min (2,304 k-points) on 16 vCPUs (AMD EPYC).", "Our DFT code, r²SCAN+rVV10 single point (9 atoms, 648 k-points, spin-polarised): 2.2 min on 16 vCPUs (Intel Xeon).", "Together these used 2.2 vCPU-hours."]}}